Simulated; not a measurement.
{"formula": "C9H14AgN3O5", "space_group": "P-1", "property": "relaxed structure and formation energy", "method": {"name": "r²SCAN+rVV10", "program": "dft", "known_error": "On molecular and organic crystals with hydrogen in our tests, none with a Hubbard U, it put 14 formation energies 0.1 eV per atom below their measured enthalpies, and made volumes 5% too small, on average. Its competing phases and elements may have used any of our builds. Put on one zero, their energies agreed within 0.13 meV per atom in nine of ten, but about one magnetic run in fifty ended in another state."}, "notes": ["The hull is built from a list of measured and predicted phases of these elements, in the same method. Most of those were relaxed by a learned potential and then loosely by DFT, which in a few left the potential's cell as it was.", "In our tests the cohesive energies of 22 transition metals missed by 0.4 eV per atom on average, and a compound carries its elements' errors in proportion.", "The formation energy leaves out zero-point energy, which matters with so much hydrogen, and in our tests those of compounds rich in N–H bonds lay 0.06 to 0.19 eV per atom below their measured enthalpies.", "An organic compound can lie far above the hull and still keep, since its bonds change only over high barriers.", "The groups are judged by their atoms' distances, and leave out bonds to metals.", "A label such as C1 counts that element's sites, in the structure's order.", "The formation energy is relative to fcc Ag, graphite, O₂ molecules, N₂ molecules and H₂ molecules.", "Our list of phases has no other structure of this formula, so none was compared.", "r²SCAN+rVV10 puts Cu's and Ag's filled d levels too high, so such a compound's gap is typically 0.6 to 1.1 eV too narrow, and can close."], "structure": {"cell": {"a": 7.111, "b": 9.043, "c": 9.899, "alpha": 70.93, "beta": 73.24, "gamma": 81.5}, "sites": [["Ag", "2i", 0.0912, 0.3609, 0.4147], ["C", "2i", 0.1267, 0.9807, 0.2065], ["C", "2i", 0.1656, 0.8886, 0.1121], ["C", "2i", 0.1923, 0.1314, 0.1488], ["C", "2i", 0.2535, 0.6155, 0.7237], ["C", "2i", 0.2642, 0.9422, 0.9642], ["C", "2i", 0.2911, 0.1882, 1.0003], ["C", "2i", 0.3265, 0.0942, 0.9073], ["C", "2i", 0.4599, 0.6531, 0.7138], ["C", "2i", 0.4375, 0.1522, 0.7475], ["O", "2i", -0.0338, 0.6977, 0.2854], ["O", "2i", 0.1772, 0.635, 0.1025], ["O", "2i", 0.222, 0.0414, 0.4988], ["O", "2i", 0.4467, 0.0655, 0.6681], ["O", "2i", 0.4847, 0.7188, 0.2968], ["N", "2i", 0.0994, 0.7297, 0.1702], ["N", "2i", 0.1846, 0.7019, 0.5904], ["N", "2i", 0.3875, 0.4001, 0.401], ["H", "2i", 0.0508, 0.9353, 0.3221], ["H", "2i", 0.1499, 0.6436, 0.8189], ["H", "2i", 0.1702, 0.8199, 0.5786], ["H", "2i", 0.1689, 0.2036, 0.2217], ["H", "2i", 0.2495, 0.4901, 0.7418], ["H", "2i", 0.2891, 0.6932, 0.4967], ["H", "2i", 0.2859, 0.057, 0.5681], ["H", "2i", 0.2922, 0.8681, 0.8933], ["H", "2i", 0.3341, 0.0068, 0.4287], ["H", "2i", 0.3446, 0.3051, 0.9551], ["H", "2i", 0.4122, 0.3431, 0.5025], ["H", "2i", 0.4035, 0.5164, 0.3795], ["H", "2i", 0.4691, 0.7791, 0.69], ["H", "2i", 0.4941, 0.5942, 0.8202]], "relaxed_in": "r²SCAN+rVV10", "before_relaxation": {"source": "a measured one from the Crystallography Open Database", "space_group": "P-1", "cell": {"a": 7.182, "b": 9.686, "c": 10.126, "alpha": 67.83, "beta": 72.05, "gamma": 83.08}, "sites": [["Ag", "2i", 0.1237, 0.3525, 0.3863], ["C", "2i", 0.1355, 0.971, 0.2008], ["C", "2i", 0.1751, 0.8922, 0.1068], ["C", "2i", 0.1974, 0.1174, 0.141], ["C", "2i", 0.2231, 0.6076, 0.7444], ["C", "2i", 0.2702, 0.9546, 0.9563], ["C", "2i", 0.2954, 0.1817, 0.9907], ["C", "2i", 0.3313, 0.1013, 0.8973], ["C", "2i", 0.4267, 0.6447, 0.7378], ["C", "2i", 0.4406, 0.1694, 0.7335], ["O", "2i", 0.0037, 0.6868, 0.2928], ["O", "2i", 0.1816, 0.6587, 0.0923], ["O", "2i", 0.2329, 0.0298, 0.5027], ["O", "2i", 0.4479, 0.0942, 0.6551], ["O", "2i", 0.4827, 0.7068, 0.3122], ["N", "2i", 0.1161, 0.7351, 0.1678], ["N", "2i", 0.1616, 0.6947, 0.6105], ["N", "2i", 0.4152, 0.3944, 0.3749], ["H", "2i", 0.0694, 0.9272, 0.3013], ["H", "2i", 0.1293, 0.624, 0.8295], ["H", "2i", 0.172, 0.788, 0.597], ["H", "2i", 0.1732, 0.1733, 0.2018], ["H", "2i", 0.2197, 0.5025, 0.7605], ["H", "2i", 0.242, 0.688, 0.535], ["H", "2i", 0.288, 0.046, 0.557], ["H", "2i", 0.2928, 0.8987, 0.8957], ["H", "2i", 0.324, 0.013, 0.444], ["H", "2i", 0.3375, 0.2799, 0.9521], ["H", "2i", 0.428, 0.346, 0.454], ["H", "2i", 0.428, 0.482, 0.362], ["H", "2i", 0.4326, 0.7507, 0.7166], ["H", "2i", 0.448, 0.5922, 0.8346]]}}, "values": {"formation_energy_eV_per_atom": -0.322, "energy_above_hull_meV_per_atom": 269, "cohesive_energy_eV_per_atom": 4.51, "band_gap_eV": 1.26, "gap_is_direct": true, "least_direct_gap_eV": 1.26, "density_g_per_cm3": 2.03, "volume_Å3_per_atom": 8.98, "magnetic_order": "none", "covalent_groups_of_non_metals_per_formula_unit": {"C7H4NO4": 1, "C2H8N2": 1, "H2O": 1}, "dimensions_of_bonding": 1, "is_polar": false, "nearest_neighbours_Å": {"O–H": 0.98, "N–H": 1.02, "C–H": 1.08, "O–N": 1.23, "C–O": 1.26, "C–C": 1.38, "Ag–N": 2.14}, "neighbours": {"Ag": "2 N at 2.14 and 2.15 Å (171° apart) and 3 O (1 at 2.76, 1 at 2.83 and 1 at 3.00 Å) [1 more O at 3.23 Å]", "C1, C3, C5 and C6": "1 H at 1.08 to 1.09 Å and 2 C at 1.38 to 1.39 Å (C–C–C 118 to 121°)", "C2": "2 C at 1.38 and 1.39 Å and 1 N at 1.46 Å", "C4 and C8": "2 H at 1.09 Å (107 to 108° apart), 1 N at 1.48 Å and 1 C at 1.52 Å (N–C–C 113°)", "C7": "3 C (2 at 1.39 and 1 at 1.50 Å)", "C9": "2 O at 1.26 Å (125° apart) and 1 C at 1.50 Å", "O1": "1 N at 1.23 Å and 2 Ag at 2.76 and 3.00 Å", "O2": "1 N at 1.23 Å", "O3": "2 H at 0.98 Å (102° apart) and 1 Ag at 2.83 Å", "O4 and O5": "1 C at 1.26 Å", "N1": "2 O at 1.23 Å (123° apart) and 1 C at 1.46 Å", "N2 and N3": "2 H at 1.02 to 1.03 Å (104 to 108° apart), 1 C at 1.48 Å and 1 Ag at 2.14 to 2.15 Å (C–N–Ag 115 to 116°)", "H1, H2, H4, H5, H8, H10, H13 and H14": "1 C at 1.08 to 1.09 Å", "H3 and H12": "1 N at 1.02 to 1.03 Å, facing 1 O at 1.85 to 1.95 Å (N–H···O 160 to 164°)", "H6 and H11": "1 N at 1.02 Å, facing 1 O at 2.03 to 2.19 Å (N–H···O 163 to 170°)", "H7 and H9": "1 O at 0.98 Å, facing 1 O at 1.74 Å (O–H···O 167 to 169°)"}, "shortest_distances_of_other_pairs_Å": {"Ag–C": 3.08, "Ag–Ag": 3.38}, "lowest_mixture_of_other_formulas": [{"formula": "(NH4)2CO3·H2O", "space_group": "Pnma", "share_of_atoms": 0.531, "formation_energy_eV_per_atom": -0.855, "structure_is_from": "OQMD"}, {"formula": "C", "share_of_atoms": 0.242}, {"formula": "NH3·H2O", "space_group": "Pbca", "share_of_atoms": 0.109, "formation_energy_eV_per_atom": -0.675}, {"formula": "NH4CH2O2N", "space_group": "Ibam", "share_of_atoms": 0.086, "formation_energy_eV_per_atom": -0.731, "structure_is_from": "the Materials Project"}, {"formula": "Ag", "share_of_atoms": 0.031}], "energy_above_that_mixture_meV_per_atom": 269}, "measured": ["The calculation began from the structure of COD 2013175 (Acta Crystallographica C, 2003, doi:10.1107/S0108270103003433)."], "notes_on_the_results": {"notes": ["DFT reaches this structure both by itself and after a learned potential has taken the relaxation's first steps. No distortion of lower symmetry was looked for, except any that an order of spins or orbitals brings, so the crystal may be unstable against one.", "Its volume ends 7% smaller and its cell's b ends 7% shorter than in the measured structure from which it began. The calculation leaves out thermal and zero-point expansion.", "Through its 3 O, Ag shares an edge with 1 Ag. That count leaves out C and N.", "The strongest bonds, judged by their lengths, form chains and separate C₇H₄O₄N and H₂O groups, and the shortest contact between those is O–H at 1.74 Å. Between atoms other than H it is O–O at 2.70 Å.", "No lower state came from starting with parallel or opposed spins.", "The band gap is direct, at the zone-boundary point k = (0, 0.5, 0.5). The valence bands are as high at the zone-boundary point k = (0, 0.5, 0), to within 0.01 eV. The conduction bands are as low at the zone-boundary point k = (0.5, 0, 0.5), to within 0.01 eV. Here k is in the reciprocal axes of the conventional cell."]}, "run_times": {"relaxation_and_ground_state": ["The learned potential PET-MAD, first guess at the structure, which DFT may not use (64 atoms): 48 s on 4 vCPUs (AMD EPYC).", "r²SCAN+rVV10 single point, 4 runs (64 atoms): from 9 s (12 k-points, light settings) to 21 s (18 k-points, spin-polarised) on 16 vCPUs (AMD EPYC), summing to 68 s.", "r²SCAN+rVV10 relaxation, 5 runs (64 atoms): from 11 s (18 k-points, 2 steps) to 53 s (24 k-points, 15 steps) on 16 vCPUs (AMD EPYC), summing to 2.4 min.", "r²SCAN+rVV10 single point with band energies, 2 runs (64 atoms, 18 k-points): 21 s (bands at 36 k-points) and 25 s (bands at 77 k-points) on 16 vCPUs (AMD EPYC).", "Together these used 72 vCPU-minutes."]}}